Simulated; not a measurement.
{"formula": "CsK2Ho(PO4)2", "space_group": "P-3m1", "property": "point defect", "of": {"defect": "Mn on Ho's site"}, "method": {"name": "r²SCAN supercell at one k-point, searched from several starting structures in PBEsol, corrected for its size, and set against HSE06's band edges", "program": "VASP 6.6.1, with our DFT code for the band edges and the permittivity, and pydefect 0.10.1 for the correction", "known_error": "Twenty-nine levels of Ti to Cu, nearly all in tetrahedral semiconductors, were 0.2 eV from measured ones on average, but both in gaps of over 3.5 eV were 0.8 too high; formation energies were 0.5 eV off for Schottky and Frenkel pairs, nearly all in halides, and a like calculation of neutral oxygen vacancies was 0.8 eV off."}, "notes": ["Charges from +4 to −2 were calculated, in a supercell of 56 atoms whose images lie 9.8 Å apart. There, at one mean-value k-point, away from Γ, VASP relaxed 33 defect structures with PBEsol, and then, with r²SCAN, the best at each charge that the defect held. A relaxation stops, often at its first step in the second functional, once it is predicted to gain under 4 meV more in the first or 8 meV in the second, and that gain is counted. One that runs out of steps may have up to 50 meV left. The size correction (after Kumagai and Oba) uses a static permittivity of 8.0 to 8.7 by axis.", "Where Mn has a partly filled d or f shell, its levels are less sure, since r²SCAN misplaces such a shell.", "Only the nearest neighbours are listed, so longer bonds may be left out.", "The remaining notes are on the crystal's structure and ground state.", "Ho is calculated as trivalent, with its 4f electrons held in the core, so their moment and levels are left out. Its PAW file is pslibrary's, regenerated with an added f projector that was set by agreement with VASP.", "The gap in r²SCAN is usually too narrow, but the 4f levels that are left out, above all Pr's and Tb's, can really lie inside a wide gap, and make the real one narrower still."], "caution": "Some of these results are doubtful; see the notes after them.", "values": {"stable_charges": null, "transition_levels": null, "formation_energy_with_fermi_level_at_valence_band_top_eV": null, "formation_energy_with_fermi_level_in_mid_gap_eV": null}, "structure": {"cell": {"a": 5.651, "c": 7.955}, "sites": [["Cs", "1a", 0, 0, 0], ["K", "2d", "1/3", "2/3", 0.254], ["Ho", "1b", 0, 0, 0.5], ["P", "2d", "1/3", "2/3", 0.7313], ["O", "2d", "1/3", "2/3", 0.9214], ["O", "6i", 0.1849, 0.8151, 0.6624]], "relaxed_in": "r²SCAN", "starting_structure": "a measured one from the Crystallography Open Database"}, "ground_state": {"method": "r²SCAN", "program": "our DFT code", "energy_above_hull_meV_per_atom": 0, "magnetic_order_without_4f_moments": "none"}, "notes_on_the_results": {"notes": ["The band edges are HSE06's, by our DFT code, 6.8 eV apart. Aligned by the mean electrostatic potential, HSE06's valence-band top lies 0.81 eV below r²SCAN's, and its conduction-band bottom 0.18 eV above r²SCAN's, whose gap is 5.81 eV with the supercell's settings. The 4f electrons of Ho are held in the core, so any band edge, level or trapping that they would bring is left out. Unless it is said below, a deep level stays put while those edges move, so its depth changes by that edge's shift.", "The defect's levels aren't settled, since at a charge of +4 a run didn't finish or didn't settle.", "The study goes on without counting those runs of the defect, so none of the numbers below is settled. That leaves no calculated state at a charge of +4, though one there may be stable. It may lie far lower, so any formation energy below may be far too high, and any charge beyond those that were calculated is a guess. As the Fermi level rises through the gap, the defect's charge goes from +1 to 0, then −1. (+1/0) lies 1.09 eV above the valence-band top and 5.71 eV below the conduction-band bottom. (0/−1) lies 2.15 eV above the valence-band top and 4.65 eV below the conduction-band bottom.", "At a charge of +1, with three unpaired electrons and 91% of the atoms' spin on one Mn, it has 6 O at 1.98 Å, where Ho had 6 O at 2.22 Å. At a charge of 0, with four unpaired electrons and 95% of the atoms' spin on one Mn, it has 6 O at 1.99 to 2.25 Å, where Ho had 6 O at 2.22 Å. At a charge of −1, with five unpaired electrons and 96% of the atoms' spin on one Mn, it has 6 O at 2.20 Å, where Ho had 6 O at 2.22 Å.", "Formation energy, not settled: −0.65 eV with the Fermi level in mid-gap (−0.49 eV at the valence-band top and −4.05 eV at the conduction-band bottom), under the conditions of growth that favour the defect most, with chemical potentials, counted from the elements at 0 K, of −3.31 eV for Mn and −9.32 eV for Ho, in equilibrium with solid Cs₅P₃O₁₀ (structure by analogy), solid KMn₆O₁₂ from the Materials Project, solid K₄P₂O₇ (structure by analogy), solid K₅P₃O₁₀ (structure by analogy) and solid Cs₂MnP₂O₇ (structure by analogy). Where the energy is below zero, the defect would form until it had moved the Fermi level.", "At a charge of 0 the defect can capture an electron from the conduction-band bottom, which frees 4.65 eV. Its luminescence isn't settled, since its levels aren't, so these numbers are only for information. The atoms then move, by 4.8 amu^½ Å in mass-weighted distance, and give 1.72 eV to phonons, so the emission peaks at 2.93 eV. Of that relaxation, 0.52 eV is the correction for the cell's size, mostly for the ions' polarisation beyond it. The motion and its forces are only those within the cell. By the forces that set off that motion, the phonons' mean energy is 76 meV, and so the Huang–Rhys factor is 23. That makes the band 0.85 eV wide at half its height in the cold, and 0.90 eV at 300 K. The two states' parabolas cross 1.2 eV up, which is the classical barrier to capture without light. Any error in HSE06's gap passes into these energies."]}, "run_times": {"this_property": ["Our DFT code, r²SCAN single point (14 atoms, 48 k-points): 7 s on 4 vCPUs (AMD EPYC).", "Our DFT code, HSE06 single point with band energies (14 atoms, 36 k-points, bands at 1 k-point): 33 s on 16 vCPUs (AMD EPYC).", "Our DFT code, r²SCAN single point with band energies (14 atoms, 100 k-points, bands at 4 k-points): 12 s on 4 vCPUs (AMD EPYC).", "Our DFT code, r²SCAN DFPT Γ-point phonons, permittivity and Born charges with their ground state (14 atoms, 48 k-points): 2.5 min on 16 vCPUs (AMD EPYC).", "pydefect, finite-size charge corrections, 36 runs: 2 to 4 s each on 4 vCPUs, summing to 92 s.", "Its runs, timed or not, include those on the perfect crystal, and any on an element, but not those behind its hull of competing phases."]}}